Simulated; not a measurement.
{"formula": "Cs3Ce2AgS6", "space_group": "C2/m", "property": "relaxed structure and formation energy", "method": {"name": "r²SCAN+rVV10", "program": "dft", "known_error": "On compounds with a large volume per atom in our tests, it missed measured formation enthalpies by 0.06 eV per atom and volumes by 1.7% on average. Its competing phases and elements may have used any of our builds. Put on one zero, their energies agreed within 0.13 meV per atom in nine of ten, but about one magnetic run in fifty ended in another state."}, "notes": ["A learned potential took the relaxation's first steps, and DFT finished it. No distortion of lower symmetry was looked for, except any that an order of spins or orbitals brings, so the crystal may be unstable against one.", "The hull is built from a list of measured and predicted phases of these elements, in the same method. Most of those were relaxed by a learned potential and then loosely by DFT, which in a few left the potential's cell as it was.", "In our tests the cohesive energies of 22 transition metals missed by 0.4 eV per atom on average, and a compound carries its elements' errors in proportion.", "A label such as Cs1 counts that element's sites, in the structure's order.", "The formation energy is relative to bcc Cs, fcc Ag, fcc Ce and orthorhombic S₈.", "Our list of phases has no other structure of this formula, so none was compared.", "r²SCAN leaves the 4f electron of trivalent Ce at the Fermi level, which can make an insulator a metal. A partly filled 4f shell has several states in r²SCAN, and a calculation can end in one that is up to 0.1 eV per atom above the lowest.", "r²SCAN+rVV10 puts Cu's and Ag's filled d levels too high, so such a compound's gap is typically 0.6 to 1.1 eV too narrow, and can close."], "caution": "Some of these results are doubtful; see the notes after them.", "values": {"formation_energy_eV_per_atom": -1.619, "energy_above_hull_meV_per_atom": 61, "cohesive_energy_eV_per_atom": 4.34, "band_gap_eV": 0.92, "gap_is_direct": true, "least_direct_gap_eV": 0.92, "density_g_per_cm3": 4.65, "volume_Å3_per_atom": 29.11, "magnetic_order": "none", "dimensions_of_bonding": 3, "is_polar": false, "nearest_neighbours_Å": {"Ce–S": 2.73, "Ag–S": 2.81, "Cs–S": 3.42}, "neighbours": {"Cs1": "6 S (2 at 3.42 and 4 at 3.51 Å)", "Cs2": "6 S (2 at 3.42, 2 at 3.46 and 2 at 3.47 Å)", "Ag": "6 S (2 at 2.81 and 4 at 2.95 Å) [AgS₆ octahedron, angles 83 to 97°]", "Ce": "6 S (2 at 2.73, 2 at 2.74 and 2 at 2.75 Å) [CeS₆ octahedron, angles 82 to 95°]", "S1": "2 Ce at 2.74 Å, 1 Ag at 2.81 Å and 3 Cs (1 at 3.42 and 2 at 3.46 Å)", "S2": "2 Ce at 2.73 and 2.75 Å, 1 Ag at 2.95 Å and 3 Cs (1 at 3.42, 1 at 3.47 and 1 at 3.51 Å)"}, "shortest_distances_of_other_pairs_Å": {"Cs–Cs": 3.87}, "lowest_mixture_of_other_formulas": [{"formula": "CsCeAgS3", "space_group": "Cmcm", "share_of_atoms": 0.5, "formation_energy_eV_per_atom": -1.551, "structure_is_by_analogy": true}, {"formula": "CsCeS2", "space_group": "P6_3/mmc", "share_of_atoms": 0.333, "formation_energy_eV_per_atom": -2.132, "structure_is_by_analogy": true}, {"formula": "Cs2S2", "space_group": "Pbam", "share_of_atoms": 0.167, "formation_energy_eV_per_atom": -1.16, "structure_is_by_analogy": true}], "energy_above_that_mixture_meV_per_atom": 61}, "structure": {"cell": {"a": 7.063, "b": 12.393, "c": 8.306, "beta": 106.07}, "sites": [["Cs", "2a", 0, 0, 0], ["Cs", "4g", 0, 0.344, 0], ["Ag", "2d", 0, 0.5, 0.5], ["Ce", "4h", 0, 0.1668, 0.5], ["S", "4i", 0.2154, 0, 0.6779], ["S", "8j", 0.2391, 0.322, 0.6887]], "relaxed_in": "r²SCAN+rVV10", "before_relaxation": {"source": "a calculated one from the Alexandria database", "space_group": "C2/m", "cell": {"a": 7.118, "b": 12.745, "c": 8.304, "beta": 105.82}, "sites": [["Cs", "2a", 0, 0, 0], ["Cs", "4g", 0, 0.3452, 0], ["Ag", "2d", 0, 0.5, 0.5], ["Ce", "4h", 0, 0.1662, 0.5], ["S", "4i", 0.2179, 0, 0.6719], ["S", "8j", 0.2423, 0.317, 0.6898]]}}, "notes_on_the_results": {"notes": ["Through its 6 S, Ag shares edges with 6 Ce. Through its 6 S, Ce shares edges with 3 Ag and 3 Ce. That count leaves out Cs.", "The Cs₂S₂ in the mixture lies 13 meV per atom below a measured form, which is in space group Immm (COD 1529661).", "No moments survive from a start with parallel spins.", "The band gap is direct, at a point near k = (0.17, 0.02, −0.31). The conduction bands are as low at the zone-boundary point k = (0, 0, 0.5), to within 0.01 eV. Here k is in the reciprocal axes of the conventional cell.", "Its Ce comes out tetravalent, with no moment, which is doubtful in a compound without N, O, F or Cl: in our tests Ce was trivalent in all 30 such compounds that had a gap and a measured structure, though most of their formulas ask for that. So the real crystal, if it exists, may have moments on Ce, and then a narrower gap or none, whatever the method's usual error."]}, "run_times": {"relaxation_and_ground_state": ["The learned potential PET-MAD, first guess at the structure, which DFT may not use (12 atoms): 11 s on 4 vCPUs (AMD EPYC).", "r²SCAN+rVV10 single point (12 atoms, 30 k-points, spin-polarised): 21 s on 4 vCPUs (Intel Xeon).", "r²SCAN+rVV10 single point, 2 runs (12 atoms): 7 s (144 k-points) and 9 s (108 k-points) on 16 vCPUs.", "r²SCAN+rVV10 relaxation (12 atoms, 4×4×4 k-mesh, 5 steps): 12 s on 16 vCPUs (Intel Xeon).", "r²SCAN+rVV10 single point with band energies, 3 runs (12 atoms, 80 k-points): from 12 s (bands at 30 k-points) to 19 s (bands at 130 k-points) on 16 vCPUs (Intel Xeon), summing to 47 s.", "Together these used 22 vCPU-minutes."]}}